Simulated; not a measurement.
{"formula": "BaAgAuSb2", "space_group": "P4/nmm", "property": "Bader charges", "method": {"name": "r²SCAN+rVV10, with Bader's analysis of the density", "program": "our DFT code", "known_error": "In our tests on over 100 crystals, our DFT code's and VASP's mean charges of an element differed by 0.01 e in the median, and by about 0.3 e at most, in perchlorates, where our DFT code's match a calculation with all the electrons."}, "notes": ["Sites are numbered by element in the order of the structure's list, and are given only where an element's atoms differ by 0.05 e or more.", "A Bader charge is not an oxidation state: in a salt it's usually smaller, and in an alloy it also counts how the atoms share the space.", "Our own script averages the atoms' charges, and gives any maximum of the density on a bond between two like atoms of a non-metal or metalloid to those atoms.", "Electrons between the atoms, as in an electride, count as an atom's unless the density has a maximum there.", "The values leave out spin–orbit coupling."], "values": {"mean_charges_e": {"Ba": 1.34, "Ag": -0.17, "Au": -0.8, "Sb": -0.18}, "charges_of_unlike_sites_e": {"Sb1": 0.07, "Sb2": -0.43}, "mean_basin_volumes_Å3": {"Ba": 27.3, "Ag": 22.4, "Au": 26.4, "Sb": 28.4}}, "structure": {"origin_choice": 2, "cell": {"a": 4.833, "c": 11.386}, "sites": [["Ba", "2c", 0.25, 0.25, 0.2452], ["Ag", "2a", 0.75, 0.25, 0], ["Au", "2c", 0.25, 0.25, 0.6302], ["Sb", "2b", 0.75, 0.25, 0.5], ["Sb", "2c", 0.25, 0.25, 0.8674]], "relaxed_in": "r²SCAN+rVV10", "starting_structure": "a calculated one, made by putting other elements into a structure from the Materials Project or the Crystallography Open Database and relaxing it with the learned potential PET-OMat"}, "ground_state": {"method": "r²SCAN+rVV10", "program": "our DFT code", "energy_above_hull_meV_per_atom": 0, "magnetic_order": "none"}, "notes_on_the_results": {"notes": ["The remaining notes are on the crystal's structure and ground state.", "The crystal's relaxation began in space group P2_1/m with 10 atoms in the primitive cell, and ended within 0.03 Å of the higher symmetry of space group P4/nmm."]}, "run_times": {"this_property": ["Our DFT code, r²SCAN+rVV10 single point with Bader charges (10 atoms, 300 k-points): 20 s on 16 vCPUs (AMD EPYC)."]}}